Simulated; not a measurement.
{"formula": "SnS", "space_group": "Pnma", "property": "the electronic and static permittivities, Born charges and optical vibrations at Γ", "method": {"name": "the dielectric response, starting from the crystal as relaxed in revPBE+D3", "program": "our DFT code", "run_in": "revPBE+D3", "as_run": ["Our DFT code calculated the response to a field and the vibrations at Γ by perturbation theory in revPBE+D3, for the relaxed crystal. The k-mesh may be coarse for the vibrations. It wasn't refined further, since a small error in their forces would change the static permittivity by under 4%."], "by_quantity": ["birefringence: revPBE+D3, of the electrons alone, at long wavelengths; in size", "refractive index: revPBE+D3, of the electrons alone, at long wavelengths"], "in_general": "Perturbation theory gives the electronic permittivity and, except in most magnets, the Born charges. Where it can't take the ground state's functional, another stands in. Harmonic vibrations give the ions' part. Against measurements, r²SCAN's electronic permittivity was typically 5% off (HSE06's 2%), at worst 31% high or 66% low, and the top frequency 3%. Across 120 crystals, r²SCAN's static permittivity was typically 4% off below 20, and 21% above. Our DFT code gives the electrons' response and force constants. A repeat uses VASP. Our own scripts take slopes where runs give only forces or Berry phases, impose symmetry and sum rules, find the modes, and apply Gonze and Lee's formulas.", "caveats": ["In our tests r²SCAN's ε∞ was 7% above measurement in GaAs, but 29% in Cu₂O, whose band edge has d states."]}, "notes": ["Our DFT code calculated the response to a field and the vibrations at Γ by perturbation theory in revPBE+D3, for the relaxed crystal. The k-mesh may be coarse for the vibrations. It wasn't refined further, since a small error in their forces would change the static permittivity by under 4%."], "caution": "Some of these results are doubtful; see the notes after them.", "structure": {"cell": {"a": 11.063, "b": 3.986, "c": 4.2}, "sites": [["Sn", "4c", 0.1172, 0.25, 0.102], ["S", "4c", 0.3534, 0.25, 0.0234]], "relaxed_in": "revPBE+D3", "starting_structure": "a measured one from the Crystallography Open Database"}, "values": {"electronic_permittivity": 18.17, "static_permittivity": 48.5, "refractive_index": 4.262, "birefringence": 0.473, "lowest_optical_vibration_at_Γ_in_cm⁻¹": 40, "highest_vibration_at_Γ_without_the_longitudinal_shift_in_cm⁻¹": 280, "highest_vibration_at_Γ_with_the_longitudinal_shift_in_cm⁻¹": 280}, "notes_on_the_results": {"notes": ["Electronic permittivity ε∞, with the ions held: 16.73 along a, 20.82 along b and 16.95 along c, with a mean of 18.17. Well below the gap and above the vibrations, the mean gives a refractive index of 4.262, and the birefringence is 0.473. Light that passes straight through the layers has indices of 4.117 and 4.563, which differ by 0.446. In revPBE+D3, whose gaps are usually too narrow, the least direct gap is only 0.68 eV, so the index and the figures that follow from it may be too large. In our tests r²SCAN's ε∞ was 7% above measurement in GaAs, but 29% in Cu₂O, whose band edge has d states.", "Born charges in e, as means over directions: Sn +4.07 (principal values +3.68, +4.07 and +4.47), S −4.07 (principal values −4.47, −4.42 and −3.33).", "Static permittivity, with the ions free and the cell held: 37.0 along a, 68.1 along b and 40.5 along c, with a mean of 48.5. For a field straight across the layers it is 37.0. Of the 30.4 that the ions add to the mean, 15.7 comes from the vibration at 133 cm⁻¹ (kinetic energy 79% S and 21% Sn), 6.59 from that at 182 cm⁻¹ (79% S and 21% Sn) and 6.15 from that at 170 cm⁻¹ (73% S and 27% Sn). The lowest vibration that adds 0.1 or more is at 100 cm⁻¹ (86% Sn and 14% S), and adds 1.46. The polar vibrations' mean frequency, weighted by what each adds and taken over inverse squares, is 145 cm⁻¹.", "Optical vibrations at Γ, without the longitudinal shift, run from 40 to 280 cm⁻¹, and number 21. The lowest one's kinetic energy is 90% Sn, and the highest one's 82% S and 18% Sn. With the field that a long polar wave brings, the polar vibrations reach 271 cm⁻¹ at most, so the highest frequency is still the 280 of one that isn't polar."], "on_the_method": {"caveats": ["In revPBE+D3, whose gaps are usually too narrow, the least direct gap is only 0.68 eV, so the index and the figures that follow from it may be too large."]}}, "run_times": {"this_calculation": ["Our DFT code, revPBE+D3 DFPT Γ-point phonons, permittivity and Born charges with their ground state (8 atoms, 200 k-points, 5,184-point k-mesh for the field's response in a reduced basis): 11 min on 16 vCPUs (AMD EPYC)."]}}